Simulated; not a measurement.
{"formula": "BaCe(PO4)2", "space_group": "C2", "property": "electric field gradients and quadrupole couplings", "method": {"name": "r²SCAN", "program": "dft", "known_error": "In our tests on 74 crystals, 83 quadrupole couplings of various elements lay typically 10% from the measured ones, and within 25% four times in five, though small ones can be far off."}, "notes": ["The gradients are for atoms at rest. Vzz is the tensor's principal value of largest size. A coupling is the size of eQVzz/h, for the isotope's tabulated quadrupole moment Q (Stone, IAEA, INDC(NDS)-0833, 2021). A site's number counts its element's sites in the structure's order.", "Spin–orbit coupling is left out, which can move the gradients at and beside Ce. In our tests it moved some heavy elements' by next to nothing, and Bi's in Bi₂Se₃ by over half.", "The remaining notes are on the crystal's structure and ground state.", "The gap in r²SCAN is typically 20 to 30% too narrow, by our tests."], "caution": "The crystal's structure or ground state is in some doubt; see the notes after the results.", "structure": {"cell": {"a": 7.848, "b": 5.114, "c": 8.514, "beta": 92.97}, "sites": [["Ba", "2a", 0, 0, 0], ["Ce", "2b", 0, 0.0455, 0.5], ["P", "4c", 0.1091, 0.4838, 0.2708], ["O", "4c", 0.0496, 0.304, 0.7181], ["O", "4c", 0.0596, 0.7714, 0.299], ["O", "4c", 0.1801, 0.4546, 0.1098], ["O", "4c", 0.2272, 0.3864, 0.4109]], "relaxed_in": "r²SCAN", "starting_structure": "a calculated one from the Alexandria database"}, "values": {"sites": {"Ba": {"Vzz_1e21_V_per_m2": -9.58, "asymmetry": 0.01, "isotope": "137Ba", "quadrupole_coupling_size_MHz": 54.7, "highest_NQR_line_MHz": 27.3}, "Ce": {"Vzz_1e21_V_per_m2": -19.7, "asymmetry": 0.14}, "P": {"Vzz_1e21_V_per_m2": -2.4, "asymmetry": 0.44}, "O1": {"Vzz_1e21_V_per_m2": 6.69, "asymmetry": 0.3, "Vzz_axis": "towards a neighbouring P", "isotope": "17O", "quadrupole_coupling_size_MHz": 4.14, "highest_NQR_line_MHz": 1.22}, "O2": {"Vzz_1e21_V_per_m2": 8.12, "asymmetry": 0.21, "Vzz_axis": "towards a neighbouring P", "isotope": "17O", "quadrupole_coupling_size_MHz": 5.03, "highest_NQR_line_MHz": 1.5}, "O3": {"Vzz_1e21_V_per_m2": 7.5, "asymmetry": 0.11, "Vzz_axis": "towards a neighbouring P", "isotope": "17O", "quadrupole_coupling_size_MHz": 4.64, "highest_NQR_line_MHz": 1.39}, "O4": {"Vzz_1e21_V_per_m2": 7.2, "asymmetry": 0.65, "Vzz_axis": "towards a neighbouring P", "isotope": "17O", "quadrupole_coupling_size_MHz": 4.46, "highest_NQR_line_MHz": 1.25}}}, "ground_state": {"method": "r²SCAN", "program": "dft", "energy_above_hull_meV_per_atom": 23, "magnetic_order": "none"}, "notes_on_the_results": {"notes": ["By Löwdin's projections, O2's p orbital along the axis of Vzz holds 1.53 electrons, and the two across it 1.74 each on average; O3's p orbital along the axis of Vzz holds 1.56 electrons, and the two across it 1.75 each on average; O4's p orbital along the axis of Vzz holds 1.55 electrons, and the two across it 1.73 each on average. These counts move charge from anions to cations, so they compare only between sites with like neighbours, and to about 0.03 electron. In our tests such counts followed large changes of a gradient, but not always those of about 10%.", "The remaining notes are on the crystal's structure and ground state.", "The crystal lies 23 meV per atom above another structure of this formula, one built by analogy with a form of BaThP₂O₈, in space group C2/c."]}, "run_times": {"this_property": ["r²SCAN single point with electric field gradients (12 atoms, 256 k-points): 49 s on 4 vCPUs (Intel Xeon).", "r²SCAN single point (12 atoms, 256 k-points): 80 s on 4 vCPUs (Intel Xeon).", "Together these used 8.6 vCPU-minutes."]}}